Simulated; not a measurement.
{"material": "amorphous In₄₂Zn₃₃Sn₂₅ oxide", "nominal_atomic_percent": {"In": 17.07, "O": 59.35, "Sn": 10.16, "Zn": 13.41}, "how_its_cells_were_made": "The learned potential PET-MAD-S 1.6 cooled 6 melts of about 98 atoms (starting temperature 3300 to 3800 K) at 73 to 250 K/ps, with its pressure corrected to DFT's, to 45% of their starting temperature, and then to 300 K in a few ps. VASP, in r²SCAN+rVV10 without spin, then relaxed each glass's atoms and volume at 0 K. Springs kept the hot anions from pairing. So fast a quench leaves more disorder than a real glass has, and the composition may really crystallise or unmix.", "cell": "Number 1 of 6. One cell's values scatter about the glass's.", "atoms_in_the_cell": {"In": 16, "O": 57, "Sn": 10, "Zn": 13}, "structure": {"method": "A learned potential's quench, last relaxed in r²SCAN+rVV10 by our DFT code.", "cubic_cell_side_angstrom": 10.688, "positions_angstrom": {"In": [[5.69, 6.04, 8.0], [1.09, 0.08, 5.7], [9.41, 8.71, 4.76], [7.71, 10.59, 2.14], [5.17, 8.97, 1.78], [0.66, 5.83, 4.58], [8.65, 5.9, 6.42], [6.9, 3.25, 0.12], [7.4, 1.04, 5.1], [3.5, 3.82, 5.45], [5.99, 7.48, 4.59], [4.47, 1.51, 2.73], [6.22, 4.23, 3.86], [7.92, 8.77, 10.14], [0.21, 8.59, 1.6], [9.01, 3.39, 2.6]], "O": [[9.19, 6.89, 8.41], [9.75, 7.48, 3.02], [4.45, 8.46, 3.68], [3.75, 2.15, 6.88], [4.92, 10.06, 8.32], [4.5, 5.45, 4.02], [3.87, 9.68, 0.19], [8.12, 9.96, 8.41], [3.12, 1.18, 9.68], [1.62, 5.12, 2.95], [8.75, 1.7, 6.67], [9.77, 4.32, 4.44], [10.24, 7.03, 5.82], [9.63, 5.21, 1.56], [6.45, 10.08, 0.29], [0.9, 10.66, 1.2], [7.05, 8.22, 2.74], [3.05, 5.06, 0.81], [2.39, 7.05, 4.84], [8.15, 1.85, 1.28], [5.69, 4.59, 9.62], [0.7, 1.58, 7.16], [0.54, 4.83, 10.03], [5.12, 2.12, 0.72], [2.84, 9.77, 5.97], [1.51, 4.16, 5.75], [6.44, 7.86, 8.88], [6.24, 2.07, 8.93], [8.67, 10.52, 4.01], [6.04, 10.56, 6.0], [7.44, 5.94, 4.26], [0.48, 1.66, 4.45], [4.88, 2.7, 4.37], [0.64, 9.51, 4.02], [5.84, 0.06, 2.95], [7.92, 6.9, 0.36], [2.86, 0.22, 3.42], [4.11, 5.04, 6.99], [0.08, 2.59, 1.7], [10.27, 9.58, 6.68], [7.09, 4.55, 1.94], [4.89, 6.9, 1.55], [7.01, 4.78, 6.93], [9.75, 4.13, 7.31], [5.12, 7.65, 6.54], [1.71, 6.96, 7.88], [2.78, 2.51, 2.02], [2.18, 7.97, 2.23], [7.66, 8.1, 5.92], [8.49, 4.14, 9.69], [3.95, 6.7, 9.2], [9.16, 9.75, 0.87], [9.88, 1.66, 9.47], [0.0, 7.58, 10.4], [7.64, 2.73, 4.06], [0.59, 9.91, 9.0], [2.85, 3.7, 9.13]], "Sn": [[2.59, 8.92, 4.06], [1.34, 1.31, 2.64], [3.26, 6.2, 2.55], [8.08, 6.48, 2.34], [9.75, 0.39, 7.99], [9.48, 5.88, 10.25], [0.16, 8.06, 8.26], [10.51, 3.04, 5.82], [5.11, 0.62, 9.95], [6.52, 9.11, 7.29]], "Zn": [[10.34, 3.44, 9.07], [4.23, 0.32, 6.57], [2.26, 2.13, 8.19], [4.31, 8.49, 9.4], [7.81, 3.25, 7.88], [4.66, 3.38, 8.3], [0.99, 4.44, 1.28], [3.21, 6.87, 6.61], [4.76, 5.77, 0.07], [3.3, 3.09, 0.24], [9.87, 1.01, 0.56], [2.28, 5.56, 9.19], [2.05, 10.39, 10.31]]}}, "density": {"method": "The volume that VASP's r²SCAN+rVV10 gave after the learned potential's quench.", "known_error": "It was 4% from the measured density (root mean square) in 45 oxide glasses and dense films.", "g_per_cm3": 6.51}, "thermal_conductivity": {"method": "Calculated by the harmonic theory of Allen and Feldman, in r²SCAN+rVV10 without spin, by our plane-wave PAW DFT code. That relaxed the cell's atoms again at its volume, to 0.003 eV/Å, and found its force constants by perturbation theory, at 500 eV and Γ. They were interpolated to 4×4×4 wavevectors, with the long-ranged forces of the Born charges. A mode's diffusivity sums its couplings to the others by the heat flux, and we gave that sum's delta function a Gaussian's standard deviation of 1 meV, which is four spacings of the lower half of the modes. The modes have Bose–Einstein statistics, and the structure is frozen at every temperature. Anharmonicity, the long free paths of sound waves, any electrons' heat and a film's interfaces are left out.", "known_error": "It usually reads low, and it failed its check on films. For about 55 bulk oxide glasses at room temperature, it gave a median 0.8 of the measured value, and 0.65 to 1.1 for eight in ten. About a quarter of those were measured as diffusivities, which we multiplied by our own heat capacities. For 19 oxide and nitride films the median was 0.8 too, but that range was 0.5 to 1.6, and it predicted the changes between one laboratory's films no better than assuming none. In–Zn and In–Ga–Zn oxides read 0.45 to 0.75, and no oxide of Hf or Zr could be checked. Other temperatures are nearly unchecked, and the cold values can be much lower still, as Si₃N₄'s was at 100 K.", "at_300_k_w_per_m_k": 0.797, "along_x_y_and_z_at_300_k_w_per_m_k": [0.778, 0.851, 0.761], "by_temperature_w_per_m_k": {"100 K": 0.446, "150 K": 0.587, "200 K": 0.684, "250 K": 0.751, "300 K": 0.797, "400 K": 0.852, "500 K": 0.881, "600 K": 0.899}}, "dielectric_response": {"method": "Perturbation theory in r²SCAN+rVV10 by our DFT code, on a shifted 2×2×2 mesh, with the ions' part from the harmonic modes at Γ. One soft mode can dominate that part in a cell.", "known_error": "These weren't themselves checked against measurements. In 356 oxide cells both constants were a median 2% above those of a method in VASP, whose static constant erred by about 25% against measured oxides. That one was 1.6 to 1.8 times too high for five of nine films with much La or Zr, and only 0.4 to 0.6 of the four highest measured constants, those of Nb₂O₅, SrTa₂O₆, LaLuO₃ and a bismuth borate.", "electronic_dielectric_constant": 4.4, "static_dielectric_constant": 18.0, "mean_born_charges_e": {"In": 3.26, "O": -2.11, "Sn": 3.97, "Zn": 2.18}}, "notes_on_the_results": {"remarks": ["2 of the 6 melts showed Bragg peaks at first, and ended amorphous only when cooled again, faster."]}, "run_times": ["r²SCAN+rVV10 relaxation, perturbation theory with a field and Allen–Feldman sums in our DFT code (96 atoms): 610 s on 16 vCPUs (AMD EPYC)."]}